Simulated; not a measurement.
{"formula": "MgTi2O4", "space_group": "I4_1/a", "property": "lattice thermal conductivity", "of": {"temperature_K": 600}, "method": {"name": "the phonons' Boltzmann equation with three-phonon, four-phonon and isotope scattering but none by spins, and wave-like tunnelling between branches, on forces from r²SCAN+U", "program": "The DFT code, phono3py 4.13 and FourPhonon 1.3, with our own scripts for the force constants", "known_error": "Our test against measurement left out runs that failed such a check."}, "notes": ["Wavevectors q are in the reciprocal axes of the conventional cell.", "The remaining notes are on the crystal's structure and ground state.", "r²SCAN+U can choose the wrong magnetic order, or give one to a crystal that really has none.", "A U can give moments to a compound with one d electron that really has none, as it does the metal SrVO₃, and VO₂, whose ions really pair.", "With a U, an order of the d orbitals can distort a crystal far more than it really does."], "caution": "Some of these results are doubtful; see the notes after them.", "values": {"conductivity_W_per_m_K": null}, "structure": {"origin_choice": 2, "cell": {"a": 6.039, "c": 8.625}, "sites": [["Mg", "4a", 0, 0.25, 0.125], ["Ti", "8d", 0, 0, 0.5], ["O", "16f", 0.0117, 0.0211, 0.7442]], "relaxed_in": "r²SCAN+U (U = 1.4 eV on Ti)", "starting_structure": "a calculated one from the Materials Project"}, "ground_state": {"method": "r²SCAN+U", "program": "dft", "energy_above_hull_meV_per_atom": 0, "magnetic_order": "antiferromagnetic"}, "notes_on_the_results": {"notes": ["The conductivity isn't settled, since the fitted force constants miss the cubic forces by 27.4%, where the limit is 25%. That is a failure of the fit, which in a magnet or a metal can come of the electrons changing their state as the atoms move.", "The solution itself came to 8.93 W/(m K), as a mean over directions. That and the figures below may be far off, and count as no values. The force constants were fitted to the forces in 50 randomly displaced supercells, with Born charges found by perturbation theory with PBEsol+U, on the crystal as relaxed in that.", "By direction, the solution came to 9.54 W/(m K) in the plane of a and b, and 7.72 along c.", "The forces are those of the antiferromagnetic state that was calculated, at 0 K. Its spins or orbitals then have less symmetry than the crystal, so the fit averages the force constants over their domains, and misses the harmonic forces by 3.3%. Heat that the spins carry is left out, and so is their scattering of phonons. That scattering would lower the lattice's part, above all where the spins are disordered. In our test at 300 K, MnF₂, MnO and MnTe, and NiO and Fe₂O₃ with a U, came out at 0.7 to 1.4 times their measured conductivities, but Cr₂O₃ at 3.4 times.", "The heat capacity is 3.42 MJ/(m³ K). In displacements as large as classical thermal motion's, the cubic forces are 25% of the harmonic ones. The strongest bonds set that figure, which says little of a loosely held atom. Over all the modes, most of which carry little heat, the phonons' widths are on average 2.6% of their frequencies. Four-phonon collisions make 6% of the scattering of those that carry the heat.", "Half of the heat is carried by phonons below 88 cm⁻¹, and nine tenths below 243, in a spectrum that reaches 706. Half is carried by free paths of over 36 nm, in modes that hold 0.85% of the heat capacity. Half is carried by phonons that are faster than 4.0 km/s, and half by those that live longer than 8.3 ps. These medians follow whichever modes still carry the heat, so more scattering can raise them.", "By frequency, in steps of 50 cm⁻¹ from zero, the shares of the heat are 16, 41, 25, 4, 5, 2 and 2%, with 4% above 350. By branch, counted from the lowest at each wavevector, the first 6 carry 27, 32, 23, 1, 2 and 1%, and the other 36 together 14%.", "These are the 8 modes with the largest shares of the heat on this mesh of 490 wavevectors, each with its number of equivalent wavevectors, its frequency, speed and lifetime, and their joint share: branch 3 at q = (1/7, 0, 1/5), ×8, 89 cm⁻¹, 7.9 km/s, 11 ps, 5.4%; branch 3 at q = (1/7, 0, 0), ×4, 67 cm⁻¹, 8.3 km/s, 16 ps, 5.3%; branch 2 at q = (1/7, 0, 0), ×4, 33 cm⁻¹, 4.2 km/s, 38 ps, 3.3%; branch 1 at q = (1/7, 0, 1/5), ×8, 43 cm⁻¹, 3.9 km/s, 21 ps, 2.6%; branch 3 at q = (1/7, 1/7, 1/5), ×8, 105 cm⁻¹, 7.3 km/s, 6.5 ps, 2.5%; branch 1 at q = (1/7, 0, 0), ×4, 28 cm⁻¹, 3.6 km/s, 40 ps, 2.5%; branch 2 at q = (1/7, 1/7, 1/5), ×8, 64 cm⁻¹, 4.6 km/s, 16 ps, 2.5%; branch 3 at q = (1/7, 1/7, 0), ×4, 87 cm⁻¹, 7.7 km/s, 9.3 ps, 2.3%. The modes nearest Γ also stand for the longer waves that the mesh misses, so their shares, and those of the lowest frequencies, depend on the mesh.", "It would be 6% higher without four-phonon scattering, 1% higher with one isotope of each element, and the same by relaxation times. Tunnelling between modes gives 8% of it, or 0.73 W/(m K), which is left out of the shares of the heat above. Tunnelling isn't calculated again for any figure in grains, with one isotope or without four-phonon scattering. Our own correction for the longest sound waves, which phono3py's mesh samples poorly, gives 13% of the conductivity. In grains of 100 nm, whose walls scatter every phonon, it is 6.34 W/(m K), or 71% as much.", "A separate calculation of its harmonic spectrum, by frozen waves, found no imaginary mode at its own wavevectors.", "The remaining notes are on the crystal's structure and ground state.", "The crystal's relaxation began in space group Fd-3m with 14 atoms in the primitive cell, and didn't keep that symmetry."]}, "run_times": {"this_property": ["Drawing of randomly displaced supercells: 2 s on 4 vCPUs (Intel Xeon).", "r²SCAN+U single point, 54 runs (spin-polarised): from 64 s (84 atoms, 2×2×2 k-mesh) to 9.7 min (140 atoms, 12 k-points) on 16 vCPUs, summing to 2.8 h.", "PBEsol+U single point, 2 runs (28 atoms, 36 k-points, spin-polarised): 11 to 14 s each on 16 vCPUs (AMD EPYC).", "PBEsol+U search for the lowest filling of the orbitals (28 atoms, 8 k-points, spin-polarised, light settings): 81 s on 4 vCPUs (AMD EPYC).", "PBEsol+U relaxation, 2 runs (28 atoms, spin-polarised): 22 s (108 k-points, 2 steps) and 32 s (36 k-points, 8 steps) on 16 vCPUs (AMD EPYC).", "PBEsol+U single point with band energies, 3 runs (28 atoms, 108 k-points, spin-polarised): from 16 s (bands at 9 k-points) to 30 s (bands at 54 k-points) on 16 vCPUs (AMD EPYC), summing to 63 s.", "PBEsol+U DFPT permittivity and Born charges with their ground state (28 atoms, 64 k-points, 64-point k-mesh for the field's response in a reduced basis, spin-polarised): 6.2 min on 16 vCPUs (AMD EPYC).", "phono3py and FourPhonon, phonon Boltzmann transport with three-phonon scattering and randomly sampled four-phonon processes, after a fit of force constants to given forces (14 atoms, 490 three-phonon q-points): 4.0 min on 16 vCPUs (Intel Xeon).", "Together these used 48 vCPU-hours."]}}